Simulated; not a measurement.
{"material": "amorphous Mg₀.₈Y₀.₂O₁.₁ on 4H-SiC", "family": "amorphous insulators on GaN and silicon carbide", "design": {"channel": "4H-SiC", "host": "Mg", "guest": "Y", "share": 0.2, "nitrogen": 0}, "what": "one periodic stack of amorphous Mg₀.₈Y₀.₂O₁.₁ and 4H-SiC(0001), with two interfaces", "formula": "Mg40Y10C120H24O67Si120", "method": "Quenched from the melt with the learned potential PET-MAD, and partly relaxed in r²SCAN with the channel's inner planes held. The barriers use this stack's line-up, HSE06 edges for the channel, and dielectric-dependent PBE0 edges for the vibrating glass. The channel is two mirrored halves, whose backs are capped with hydrogen and face each other across a gap.", "check_against_measurements": {"summary": "Barriers for holes were compared with 18 photoemission values from three groups, mostly of simple oxides on GaN. A change of insulator within one group's values was 0.63 eV off, against 1.03 eV for predicting no change, but among the metal oxides alone it was hardly better than predicting no change. Barriers for electrons failed the same check (1.6 eV off, no better than no change), and oxynitrides, the interface's own dipole and the other properties are unchecked.", "properties": {"barrier for holes": {"bar": "missed, with an error in a change of 0.63 eV, where 0.5 was allowed and predicting no change gives 1.03", "least_change_taken_as_resolved": "0.65 eV"}}, "failed": {"barrier for electrons": "an error in a change of 1.63 eV, against a bar of 0.50 and 1.60 for predicting no change"}}, "known_limit": "Against 12 measured cases on GaN and SiC, ten of this method's conduction edges were within about 0.8 eV, as often high as low. MgO's was about 3 eV too low, and that of an oxide of Al and Ti 1.5 eV too high. So a change in the barrier for electrons between insulators was no better than predicting none.", "caveats": ["By our own rule, a cell is partly crystallised if its cations' strongest Bragg peak is over half a perfect crystal's. Glassy ones have 0.15 to 0.4 of it, and some lie between.", "The hybrid's gaps of these glasses can miss those of real films by about 2 eV either way. Silica's is 9.9 eV against a measured 8.9 (Afanas'ev and Stesmans, 2000), and MgO's barriers on GaN are 2.3 eV for holes and 0.1 for electrons, against a measured 1.2 and 2.8 (Supardan and colleagues, 2019)."], "why_null": "On GaN, this method put the conduction edge about 3 eV too low for MgO, and 1.5 eV too high for an oxide of Al and Ti, so it gives no barrier for electrons for insulators like those.", "quench_ps": 13.8, "partly_crystallised": false, "strongest_bragg_peak_of_the_cations": 0.32, "barriers_ev": {"electrons": null, "holes": 2.149}, "r2scan_gap_at_one_k_point_ev": 2.761, "largest_force_left_ev_angstrom": 0.453, "structure_from_learned_potential": {"lattice_angstrom": [[9.228, 5.328, 0.0], [-9.228, 5.328, 0.0], [0.0, 0.0, 44.191]], "sites_fractional": [["Si", 0.0028, 0.5014, 0.6196], ["Si", 0.1687, 0.8339, 0.6189], ["Si", 0.0043, 0.0037, 0.6204], ["Si", 0.168, 0.3333, 0.6201], ["Si", 0.3361, 0.6704, 0.6207], ["Si", 0.3388, 0.1732, 0.6187], ["Si", 0.5068, 0.5056, 0.6198], ["Si", 0.669, 0.8374, 0.6206], ["Si", 0.5026, 0.0046, 0.6208], ["Si", 0.6698, 0.3373, 0.6206], ["Si", 0.8394, 0.6737, 0.6201], ["Si", 0.8351, 0.1711, 0.6205], ["C", 0.169, 0.6679, 0.6057], ["C", 0.3354, 0.0029, 0.6061], ["C", 0.1692, 0.1686, 0.6057], ["C", 0.3364, 0.5025, 0.6069], ["C", 0.5024, 0.8368, 0.6065], ["C", 0.5048, 0.3382, 0.6056], ["C", 0.6716, 0.672, 0.6062], ["C", 0.8367, 0.0036, 0.6068], ["C", 0.6687, 0.1703, 0.6062], ["C", 0.8364, 0.5041, 0.6064], ["C", 0.0037, 0.8377, 0.6057], ["C", 0.0024, 0.335, 0.6059], ["Si", 0.1671, 0.6668, 0.5629], ["Si", 0.3337, 0.0004, 0.5631], ["Si", 0.1667, 0.1668, 0.5629], ["Si", 0.3338, 0.5005, 0.5635], ["Si", 0.5003, 0.8339, 0.5634], ["Si", 0.5009, 0.3342, 0.5629], ["Si", 0.6674, 0.6675, 0.5632], ["Si", 0.8338, 0.0005, 0.5635], ["Si", 0.667, 0.1672, 0.5633], ["Si", 0.8336, 0.5005, 0.5633], ["Si", 0.0004, 0.8341, 0.5629], ["Si", 0.0003, 0.3335, 0.5631], ["C", 0.1667, 0.5, 0.549], ["C", 0.3333, 0.8333, 0.549], ["C", 0.1667, 1.0, 0.549], ["C", 0.3333, 0.3333, 0.549], ["C", 0.5, 0.6667, 0.549], ["C", 0.5, 0.1667, 0.549], ["C", 0.6667, 0.5, 0.549], ["C", 0.8333, 0.8333, 0.549], ["C", 0.6667, 1.0, 0.549], ["C", 0.8333, 0.3333, 0.549], ["C", 0.0, 0.6667, 0.549], ["C", 0.0, 0.1667, 0.549], ["Si", 0.1667, 0.5, 0.5062], ["Si", 0.3333, 0.8333, 0.5062], ["Si", 0.1667, 1.0, 0.5062], ["Si", 0.3333, 0.3333, 0.5062], ["Si", 0.5, 0.6667, 0.5062], ["Si", 0.5, 0.1667, 0.5062], ["Si", 0.6667, 0.5, 0.5062], ["Si", 0.8333, 0.8333, 0.5062], ["Si", 0.6667, 1.0, 0.5062], ["Si", 0.8333, 0.3333, 0.5062], ["Si", 0.0, 0.6667, 0.5062], ["Si", 0.0, 0.1667, 0.5062], ["C", 0.1667, 0.6667, 0.4919], ["C", 0.3333, 0.0, 0.4919], ["C", 0.1667, 0.1667, 0.4919], ["C", 0.3333, 0.5, 0.4919], ["C", 0.5, 0.8333, 0.4919], ["C", 0.5, 0.3333, 0.4919], ["C", 0.6667, 0.6667, 0.4919], ["C", 0.8333, 0.0, 0.4919], ["C", 0.6667, 0.1667, 0.4919], ["C", 0.8333, 0.5, 0.4919], ["C", 0.0, 0.8333, 0.4919], ["C", 0.0, 0.3333, 0.4919], ["Si", 0.1667, 0.6667, 0.4492], ["Si", 0.3333, 0.0, 0.4492], ["Si", 0.1667, 0.1667, 0.4492], ["Si", 0.3333, 0.5, 0.4492], ["Si", 0.5, 0.8333, 0.4492], ["Si", 0.5, 0.3333, 0.4492], ["Si", 0.6667, 0.6667, 0.4492], ["Si", 0.8333, 0.0, 0.4492], ["Si", 0.6667, 0.1667, 0.4492], ["Si", 0.8333, 0.5, 0.4492], ["Si", 0.0, 0.8333, 0.4492], ["Si", 0.0, 0.3333, 0.4492], ["C", 1.0, 0.5, 0.4351], ["C", 0.1667, 0.8333, 0.4351], ["C", 0.0, 0.0, 0.4351], ["C", 0.1667, 0.3333, 0.4351], ["C", 0.3333, 0.6667, 0.4351], ["C", 0.3333, 0.1667, 0.4351], ["C", 0.5, 0.5, 0.4351], ["C", 0.6667, 0.8333, 0.4351], ["C", 0.5, 1.0, 0.4351], ["C", 0.6667, 0.3333, 0.4351], ["C", 0.8333, 0.6667, 0.4351], ["C", 0.8333, 0.1667, 0.4351], ["Si", 1.0, 0.5, 0.3922], ["Si", 0.1667, 0.8333, 0.3922], ["Si", 0.0, 0.0, 0.3922], ["Si", 0.1667, 0.3333, 0.3922], ["Si", 0.3333, 0.6667, 0.3922], ["Si", 0.3333, 0.1667, 0.3922], ["Si", 0.5, 0.5, 0.3922], ["Si", 0.6667, 0.8333, 0.3922], ["Si", 0.5, 1.0, 0.3922], ["Si", 0.6667, 0.3333, 0.3922], ["Si", 0.8333, 0.6667, 0.3922], ["Si", 0.8333, 0.1667, 0.3922], ["C", 0.1667, 0.6667, 0.378], ["C", 0.3333, 0.0, 0.378], ["C", 0.1667, 0.1667, 0.378], ["C", 0.3333, 0.5, 0.378], ["C", 0.5, 0.8333, 0.378], ["C", 0.5, 0.3333, 0.378], ["C", 0.6667, 0.6667, 0.378], ["C", 0.8333, 0.0, 0.378], ["C", 0.6667, 0.1667, 0.378], ["C", 0.8333, 0.5, 0.378], ["C", 0.0, 0.8333, 0.378], ["C", 0.0, 0.3333, 0.378], ["H", 0.1667, 0.6667, 0.3537], ["H", 0.3333, 0.0, 0.3537], ["H", 0.1667, 0.1667, 0.3537], ["H", 0.3333, 0.5, 0.3537], ["H", 0.5, 0.8333, 0.3537], ["H", 0.5, 0.3333, 0.3537], ["H", 0.6667, 0.6667, 0.3537], ["H", 0.8333, 0.0, 0.3537], ["H", 0.6667, 0.1667, 0.3537], ["H", 0.8333, 0.5, 0.3537], ["H", 0.0, 0.8333, 0.3537], ["H", 0.0, 0.3333, 0.3537], ["Si", 0.9989, 0.4973, 0.999], ["Si", 0.1661, 0.8319, 0.9992], ["Si", 0.9991, 0.9971, 0.999], ["Si", 0.1666, 0.3328, 0.998], ["Si", 0.3303, 0.6639, 0.0006], ["Si", 0.3303, 0.1655, 0.0017], ["Si", 0.4994, 0.4967, 0.9999], ["Si", 0.6603, 0.8266, 0.9987], ["Si", 0.4996, 0.9983, 0.0004], ["Si", 0.6697, 0.335, 0.9988], ["Si", 0.8327, 0.6668, 0.9995], ["Si", 0.8354, 0.1673, 0.0011], ["C", 0.1646, 0.6651, 0.0139], ["C", 0.3323, 0.9981, 0.0144], ["C", 0.1629, 0.1656, 0.0137], ["C", 0.3326, 0.4978, 0.0137], ["C", 0.4982, 0.8311, 0.014], ["C", 0.5018, 0.332, 0.0141], ["C", 0.665, 0.6648, 0.0138], ["C", 0.8299, 0.9952, 0.0129], ["C", 0.6667, 0.1672, 0.0137], ["C", 0.8331, 0.4997, 0.0134], ["C", 0.0003, 0.8325, 0.0137], ["C", 0.0019, 0.3332, 0.0143], ["Si", 0.166, 0.6663, 0.0568], ["Si", 0.333, 0.9993, 0.0571], ["Si", 0.1654, 0.1666, 0.0568], ["Si", 0.3329, 0.4993, 0.0568], ["Si", 0.4998, 0.8329, 0.057], ["Si", 0.501, 0.3335, 0.057], ["Si", 0.6664, 0.6666, 0.0568], ["Si", 0.8326, 0.9987, 0.0565], ["Si", 0.6666, 0.1673, 0.0569], ["Si", 0.8331, 0.4998, 0.0566], ["Si", 0.0003, 0.8333, 0.0567], ["Si", 0.0009, 0.3336, 0.0569], ["C", 0.1667, 0.5, 0.0711], ["C", 0.3333, 0.8333, 0.0711], ["C", 0.1667, 1.0, 0.0711], ["C", 0.3333, 0.3333, 0.0711], ["C", 0.5, 0.6667, 0.0711], ["C", 0.5, 0.1667, 0.0711], ["C", 0.6667, 0.5, 0.0711], ["C", 0.8333, 0.8333, 0.0711], ["C", 0.6667, 1.0, 0.0711], ["C", 0.8333, 0.3333, 0.0711], ["C", 0.0, 0.6667, 0.0711], ["C", 0.0, 0.1667, 0.0711], ["Si", 0.1667, 0.5, 0.114], ["Si", 0.3333, 0.8333, 0.114], ["Si", 0.1667, 1.0, 0.114], ["Si", 0.3333, 0.3333, 0.114], ["Si", 0.5, 0.6667, 0.114], ["Si", 0.5, 0.1667, 0.114], ["Si", 0.6667, 0.5, 0.114], ["Si", 0.8333, 0.8333, 0.114], ["Si", 0.6667, 1.0, 0.114], ["Si", 0.8333, 0.3333, 0.114], ["Si", 0.0, 0.6667, 0.114], ["Si", 0.0, 0.1667, 0.114], ["C", 0.1667, 0.6667, 0.1282], ["C", 0.3333, 0.0, 0.1282], ["C", 0.1667, 0.1667, 0.1282], ["C", 0.3333, 0.5, 0.1282], ["C", 0.5, 0.8333, 0.1282], ["C", 0.5, 0.3333, 0.1282], ["C", 0.6667, 0.6667, 0.1282], ["C", 0.8333, 0.0, 0.1282], ["C", 0.6667, 0.1667, 0.1282], ["C", 0.8333, 0.5, 0.1282], ["C", 0.0, 0.8333, 0.1282], ["C", 0.0, 0.3333, 0.1282], ["Si", 0.1667, 0.6667, 0.1709], ["Si", 0.3333, 0.0, 0.1709], ["Si", 0.1667, 0.1667, 0.1709], ["Si", 0.3333, 0.5, 0.1709], ["Si", 0.5, 0.8333, 0.1709], ["Si", 0.5, 0.3333, 0.1709], ["Si", 0.6667, 0.6667, 0.1709], ["Si", 0.8333, 0.0, 0.1709], ["Si", 0.6667, 0.1667, 0.1709], ["Si", 0.8333, 0.5, 0.1709], ["Si", 0.0, 0.8333, 0.1709], ["Si", 0.0, 0.3333, 0.1709], ["C", 1.0, 0.5, 0.1851], ["C", 0.1667, 0.8333, 0.1851], ["C", 0.0, 0.0, 0.1851], ["C", 0.1667, 0.3333, 0.1851], ["C", 0.3333, 0.6667, 0.1851], ["C", 0.3333, 0.1667, 0.1851], ["C", 0.5, 0.5, 0.1851], ["C", 0.6667, 0.8333, 0.1851], ["C", 0.5, 1.0, 0.1851], ["C", 0.6667, 0.3333, 0.1851], ["C", 0.8333, 0.6667, 0.1851], ["C", 0.8333, 0.1667, 0.1851], ["Si", 1.0, 0.5, 0.2279], ["Si", 0.1667, 0.8333, 0.2279], ["Si", 0.0, 0.0, 0.2279], ["Si", 0.1667, 0.3333, 0.2279], ["Si", 0.3333, 0.6667, 0.2279], ["Si", 0.3333, 0.1667, 0.2279], ["Si", 0.5, 0.5, 0.2279], ["Si", 0.6667, 0.8333, 0.2279], ["Si", 0.5, 1.0, 0.2279], ["Si", 0.6667, 0.3333, 0.2279], ["Si", 0.8333, 0.6667, 0.2279], ["Si", 0.8333, 0.1667, 0.2279], ["C", 0.1667, 0.6667, 0.2422], ["C", 0.3333, 0.0, 0.2422], ["C", 0.1667, 0.1667, 0.2422], ["C", 0.3333, 0.5, 0.2422], ["C", 0.5, 0.8333, 0.2422], ["C", 0.5, 0.3333, 0.2422], ["C", 0.6667, 0.6667, 0.2422], ["C", 0.8333, 0.0, 0.2422], ["C", 0.6667, 0.1667, 0.2422], ["C", 0.8333, 0.5, 0.2422], ["C", 0.0, 0.8333, 0.2422], ["C", 0.0, 0.3333, 0.2422], ["H", 0.1667, 0.6667, 0.2664], ["H", 0.3333, 0.0, 0.2664], ["H", 0.1667, 0.1667, 0.2664], ["H", 0.3333, 0.5, 0.2664], ["H", 0.5, 0.8333, 0.2664], ["H", 0.5, 0.3333, 0.2664], ["H", 0.6667, 0.6667, 0.2664], ["H", 0.8333, 0.0, 0.2664], ["H", 0.6667, 0.1667, 0.2664], ["H", 0.8333, 0.5, 0.2664], ["H", 0.0, 0.8333, 0.2664], ["H", 0.0, 0.3333, 0.2664], ["Y", 0.0755, 0.0684, 0.8597], ["O", 0.1463, 0.177, 0.7416], ["O", 0.4989, 0.8642, 0.7082], ["Mg", 0.983, 0.2954, 0.8012], ["O", 0.6692, 0.5611, 0.7793], ["Mg", 0.8296, 0.541, 0.7972], ["Y", 0.2511, 0.4143, 0.7455], ["O", 0.3204, 0.5836, 0.9078], ["Mg", 0.4898, 0.1618, 0.9475], ["O", 0.442, 0.6503, 0.7545], ["Y", 0.31, 0.2887, 0.9268], ["O", 0.6723, 0.3351, 0.9598], ["Mg", 0.1508, 0.4919, 0.9365], ["O", 0.7527, 0.1144, 0.9082], ["Mg", 0.5077, 0.1749, 0.6866], ["O", 0.9956, 0.4853, 0.9624], ["Mg", 0.3332, 0.85, 0.6848], ["O", 0.5031, 0.4717, 0.9055], ["Mg", 0.5504, 0.9067, 0.8077], ["Y", 0.6738, 0.1724, 0.7573], ["Mg", 0.1871, 0.008, 0.6744], ["O", 0.637, 0.7936, 0.8033], ["O", 0.6765, 0.312, 0.8732], ["O", 0.6703, 0.3427, 0.658], ["O", 0.1639, 0.8301, 0.6566], ["O", 0.5202, 0.5102, 0.6572], ["O", 0.175, 0.6813, 0.7106], ["Mg", 0.3965, 0.806, 0.7459], ["O", 0.6709, 0.8393, 0.6579], ["O", 0.8104, 0.5943, 0.9001], ["O", 0.8349, 0.1261, 0.7767], ["Y", 0.0117, 0.5266, 0.7438], ["O", 0.332, 0.6739, 0.6577], ["Mg", 0.3652, 0.4842, 0.8745], ["Mg", 0.9292, 0.063, 0.745], ["Mg", 0.8912, 0.4852, 0.8743], ["O", 0.7854, 0.562, 0.8387], ["O", 0.495, 0.9969, 0.963], ["O", 0.3126, 0.0144, 0.7058], ["Mg", 0.7052, 0.6872, 0.8278], ["O", 0.694, 0.6697, 0.7132], ["Mg", 0.672, 0.0176, 0.6864], ["O", 0.4885, 0.3255, 0.7151], ["O", 0.9237, 0.372, 0.8347], ["O", 0.3378, 0.7761, 0.8134], ["Mg", 0.3148, 0.1375, 0.7376], ["Mg", 0.4714, 0.6326, 0.9387], ["O", 0.012, 0.004, 0.6585], ["Mg", 0.247, 0.6774, 0.879], ["Mg", 0.6705, 0.7287, 0.7606], ["Mg", 0.8351, 0.3406, 0.6857], ["Y", 0.3729, 0.016, 0.8117], ["O", 0.3275, 0.6642, 0.9631], ["Mg", 0.3353, 0.8316, 0.9425], ["Mg", 0.2472, 0.9647, 0.8901], ["O", 0.0458, 0.9163, 0.8996], ["O", 0.5082, 0.521, 0.8402], ["Mg", 0.3623, 0.3488, 0.6799], ["Mg", 0.9319, 0.7439, 0.8697], ["O", 0.8475, 0.5202, 0.7075], ["Mg", 0.1256, 0.6287, 0.8208], ["Mg", 0.848, 0.3184, 0.9352], ["O", 0.3321, 0.1711, 0.9651], ["Mg", 0.9926, 0.1846, 0.6835], ["Mg", 0.6914, 0.52, 0.6806], ["Mg", 0.6826, 0.5205, 0.9363], ["O", 0.8878, 0.888, 0.7678], ["O", 0.6743, 0.1822, 0.7088], ["Y", 0.8198, 0.0002, 0.9365], ["O", 0.1642, 0.3234, 0.6573], ["O", 0.9934, 0.9874, 0.9616], ["O", 0.4902, 0.9733, 0.7718], ["O", 0.501, 0.0105, 0.6577], ["Y", 0.3804, 0.5877, 0.8071], ["O", 0.233, 0.0273, 0.7768], ["Mg", 0.7059, 0.2644, 0.8324], ["O", 0.405, 0.1456, 0.9086], ["O", 0.0397, 0.1556, 0.8171], ["Y", 0.5079, 0.6792, 0.694], ["O", 0.1761, 0.3413, 0.9605], ["O", 0.851, 0.6868, 0.6578], ["O", 0.2525, 0.0408, 0.8485], ["O", 0.1683, 0.8314, 0.9617], ["O", 0.6455, 0.8159, 0.9605], ["O", 0.3408, 0.3699, 0.7873], ["O", 0.0181, 0.3577, 0.7114], ["O", 0.3557, 0.8678, 0.8989], ["Mg", 0.0632, 0.3656, 0.8675], ["Y", 0.5651, 0.0843, 0.8857], ["Mg", 0.6339, 0.472, 0.8733], ["Mg", 0.8311, 0.8465, 0.6833], ["O", 0.841, 0.1714, 0.9642], ["O", 0.3434, 0.1824, 0.6562], ["O", 0.5575, 0.2417, 0.8015], ["O", 0.3201, 0.4782, 0.7012], ["O", 0.879, 0.8682, 0.8427], ["Mg", 0.6804, 0.4765, 0.7391], ["Mg", 0.1846, 0.1733, 0.7887], ["Mg", 0.0458, 0.8537, 0.7732], ["O", 0.1343, 0.4717, 0.7795], ["O", 0.2352, 0.5289, 0.8473], ["O", 0.1813, 0.2784, 0.8843], ["O", 0.078, 0.6815, 0.8612], ["O", 0.0293, 0.6746, 0.7848], ["O", 0.8346, 0.1774, 0.6576], ["Mg", 0.0098, 0.6597, 0.6808], ["O", 0.5028, 0.4944, 0.9626], ["O", 0.9975, 0.423, 0.903], ["Mg", 0.9997, 0.8187, 0.9401], ["O", 0.8471, 0.0127, 0.7056], ["Mg", 0.8512, 0.9692, 0.8056], ["Mg", 0.169, 0.5035, 0.6818], ["Mg", 0.5207, 0.4009, 0.8047], ["O", 0.7986, 0.4034, 0.7646], ["O", 0.8316, 0.6707, 0.9626], ["O", 0.0044, 0.4995, 0.6569], ["O", 0.5861, 0.0495, 0.8379]]}, "structure_after_r2scan": {"lattice_angstrom": [[9.228, 5.328, 0.0], [-9.228, 5.328, 0.0], [0.0, 0.0, 44.191]], "sites_fractional": [["Si", 0.999, 0.4977, 0.6202], ["Si", 0.1647, 0.8297, 0.6194], ["Si", 0.0001, 0.0003, 0.6207], ["Si", 0.1641, 0.3297, 0.6206], ["Si", 0.3317, 0.6663, 0.621], ["Si", 0.3349, 0.1693, 0.6192], ["Si", 0.5022, 0.5013, 0.6201], ["Si", 0.6647, 0.8337, 0.6208], ["Si", 0.4985, 0.0008, 0.6212], ["Si", 0.6657, 0.3335, 0.621], ["Si", 0.836, 0.6703, 0.6204], ["Si", 0.8311, 0.1674, 0.6209], ["C", 0.1655, 0.6647, 0.6059], ["C", 0.3318, 0.9995, 0.6063], ["C", 0.166, 0.1656, 0.6059], ["C", 0.3328, 0.4991, 0.607], ["C", 0.4986, 0.8336, 0.6067], ["C", 0.5011, 0.3347, 0.6058], ["C", 0.668, 0.6684, 0.6064], ["C", 0.833, 0.0005, 0.607], ["C", 0.6652, 0.167, 0.6065], ["C", 0.833, 0.5009, 0.6068], ["C", 0.0005, 0.8347, 0.6059], ["C", 0.999, 0.332, 0.6062], ["Si", 0.1665, 0.6661, 0.5632], ["Si", 0.3331, 0.9998, 0.5633], ["Si", 0.1662, 0.1662, 0.5632], ["Si", 0.3331, 0.4998, 0.5637], ["Si", 0.4997, 0.8334, 0.5637], ["Si", 0.5004, 0.3336, 0.5632], ["Si", 0.6669, 0.667, 0.5634], ["Si", 0.8333, 0.0001, 0.5637], ["Si", 0.6663, 0.1667, 0.5636], ["Si", 0.8331, 0.5, 0.5636], ["Si", 1.0, 0.8336, 0.5632], ["Si", 0.9997, 0.333, 0.5634], ["C", 0.1667, 0.5, 0.549], ["C", 0.3333, 0.8333, 0.549], ["C", 0.1667, 1.0, 0.549], ["C", 0.3333, 0.3333, 0.549], ["C", 0.5, 0.6667, 0.549], ["C", 0.5, 0.1667, 0.549], ["C", 0.6667, 0.5, 0.549], ["C", 0.8333, 0.8333, 0.549], ["C", 0.6667, 1.0, 0.549], ["C", 0.8333, 0.3333, 0.549], ["C", 0.0, 0.6667, 0.549], ["C", 0.0, 0.1667, 0.549], ["Si", 0.1667, 0.5, 0.5062], ["Si", 0.3333, 0.8333, 0.5062], ["Si", 0.1667, 1.0, 0.5062], ["Si", 0.3333, 0.3333, 0.5062], ["Si", 0.5, 0.6667, 0.5062], ["Si", 0.5, 0.1667, 0.5062], ["Si", 0.6667, 0.5, 0.5062], ["Si", 0.8333, 0.8333, 0.5062], ["Si", 0.6667, 1.0, 0.5062], ["Si", 0.8333, 0.3333, 0.5062], ["Si", 0.0, 0.6667, 0.5062], ["Si", 0.0, 0.1667, 0.5062], ["C", 0.1667, 0.6667, 0.4919], ["C", 0.3333, 0.0, 0.4919], ["C", 0.1667, 0.1667, 0.4919], ["C", 0.3333, 0.5, 0.4919], ["C", 0.5, 0.8333, 0.4919], ["C", 0.5, 0.3333, 0.4919], ["C", 0.6667, 0.6667, 0.4919], ["C", 0.8333, 0.0, 0.4919], ["C", 0.6667, 0.1667, 0.4919], ["C", 0.8333, 0.5, 0.4919], ["C", 0.0, 0.8333, 0.4919], ["C", 0.0, 0.3333, 0.4919], ["Si", 0.1667, 0.6667, 0.4492], ["Si", 0.3333, 0.0, 0.4492], ["Si", 0.1667, 0.1667, 0.4492], ["Si", 0.3333, 0.5, 0.4492], ["Si", 0.5, 0.8333, 0.4492], ["Si", 0.5, 0.3333, 0.4492], ["Si", 0.6667, 0.6667, 0.4492], ["Si", 0.8333, 0.0, 0.4492], ["Si", 0.6667, 0.1667, 0.4492], ["Si", 0.8333, 0.5, 0.4492], ["Si", 0.0, 0.8333, 0.4492], ["Si", 0.0, 0.3333, 0.4492], ["C", 1.0, 0.5, 0.4351], ["C", 0.1667, 0.8333, 0.4351], ["C", 0.0, 0.0, 0.4351], ["C", 0.1667, 0.3333, 0.4351], ["C", 0.3333, 0.6667, 0.4351], ["C", 0.3333, 0.1667, 0.4351], ["C", 0.5, 0.5, 0.4351], ["C", 0.6667, 0.8333, 0.4351], ["C", 0.5, 1.0, 0.4351], ["C", 0.6667, 0.3333, 0.4351], ["C", 0.8333, 0.6667, 0.4351], ["C", 0.8333, 0.1667, 0.4351], ["Si", 1.0, 0.5, 0.3922], ["Si", 0.1667, 0.8333, 0.3922], ["Si", 0.0, 0.0, 0.3922], ["Si", 0.1667, 0.3333, 0.3922], ["Si", 0.3333, 0.6667, 0.3922], ["Si", 0.3333, 0.1667, 0.3922], ["Si", 0.5, 0.5, 0.3922], ["Si", 0.6667, 0.8333, 0.3922], ["Si", 0.5, 1.0, 0.3922], ["Si", 0.6667, 0.3333, 0.3922], ["Si", 0.8333, 0.6667, 0.3922], ["Si", 0.8333, 0.1667, 0.3922], ["C", 0.1667, 0.6667, 0.378], ["C", 0.3333, 0.0, 0.378], ["C", 0.1667, 0.1667, 0.378], ["C", 0.3333, 0.5, 0.378], ["C", 0.5, 0.8333, 0.378], ["C", 0.5, 0.3333, 0.378], ["C", 0.6667, 0.6667, 0.378], ["C", 0.8333, 0.0, 0.378], ["C", 0.6667, 0.1667, 0.378], ["C", 0.8333, 0.5, 0.378], ["C", 0.0, 0.8333, 0.378], ["C", 0.0, 0.3333, 0.378], ["H", 0.1667, 0.6667, 0.3537], ["H", 0.3333, 0.0, 0.3537], ["H", 0.1667, 0.1667, 0.3537], ["H", 0.3333, 0.5, 0.3537], ["H", 0.5, 0.8333, 0.3537], ["H", 0.5, 0.3333, 0.3537], ["H", 0.6667, 0.6667, 0.3537], ["H", 0.8333, 0.0, 0.3537], ["H", 0.6667, 0.1667, 0.3537], ["H", 0.8333, 0.5, 0.3537], ["H", 0.0, 0.8333, 0.3537], ["H", 0.0, 0.3333, 0.3537], ["Si", 0.001, 0.5021, 0.9999], ["Si", 0.1686, 0.8332, 0.9998], ["Si", 0.0027, 0.0005, 0.9994], ["Si", 0.1662, 0.3348, 0.9986], ["Si", 0.3308, 0.665, 0.0003], ["Si", 0.3319, 0.167, 0.0019], ["Si", 0.499, 0.4991, 0.0004], ["Si", 0.6598, 0.8271, 0.9982], ["Si", 0.499, 0.9993, 0.9993], ["Si", 0.6665, 0.3364, 0.9993], ["Si", 0.8325, 0.6678, 0.9993], ["Si", 0.8325, 0.1711, 0.9998], ["C", 0.1665, 0.667, 0.0145], ["C", 0.3336, 0.9996, 0.0145], ["C", 0.1648, 0.1679, 0.0141], ["C", 0.3323, 0.4995, 0.0141], ["C", 0.4987, 0.8329, 0.0136], ["C", 0.5009, 0.3342, 0.0146], ["C", 0.666, 0.6668, 0.014], ["C", 0.831, 0.9992, 0.0117], ["C", 0.6649, 0.168, 0.0134], ["C", 0.8328, 0.5011, 0.0135], ["C", 0.0008, 0.8335, 0.0136], ["C", 0.0, 0.3342, 0.014], ["Si", 0.1666, 0.6666, 0.057], ["Si", 0.3334, 0.9994, 0.057], ["Si", 0.1659, 0.167, 0.0568], ["Si", 0.3328, 0.4996, 0.0568], ["Si", 0.4998, 0.8332, 0.0566], ["Si", 0.5008, 0.3337, 0.0571], ["Si", 0.6665, 0.6669, 0.0567], ["Si", 0.8326, 0.9995, 0.0561], ["Si", 0.666, 0.167, 0.0566], ["Si", 0.8329, 0.5, 0.0566], ["Si", 0.0002, 0.8332, 0.0566], ["Si", 0.0003, 0.3334, 0.0567], ["C", 0.1667, 0.5, 0.0711], ["C", 0.3333, 0.8333, 0.0711], ["C", 0.1667, 1.0, 0.0711], ["C", 0.3333, 0.3333, 0.0711], ["C", 0.5, 0.6667, 0.0711], ["C", 0.5, 0.1667, 0.0711], ["C", 0.6667, 0.5, 0.0711], ["C", 0.8333, 0.8333, 0.0711], ["C", 0.6667, 1.0, 0.0711], ["C", 0.8333, 0.3333, 0.0711], ["C", 0.0, 0.6667, 0.0711], ["C", 0.0, 0.1667, 0.0711], ["Si", 0.1667, 0.5, 0.114], ["Si", 0.3333, 0.8333, 0.114], ["Si", 0.1667, 1.0, 0.114], ["Si", 0.3333, 0.3333, 0.114], ["Si", 0.5, 0.6667, 0.114], ["Si", 0.5, 0.1667, 0.114], ["Si", 0.6667, 0.5, 0.114], ["Si", 0.8333, 0.8333, 0.114], ["Si", 0.6667, 1.0, 0.114], ["Si", 0.8333, 0.3333, 0.114], ["Si", 0.0, 0.6667, 0.114], ["Si", 0.0, 0.1667, 0.114], ["C", 0.1667, 0.6667, 0.1282], ["C", 0.3333, 0.0, 0.1282], ["C", 0.1667, 0.1667, 0.1282], ["C", 0.3333, 0.5, 0.1282], ["C", 0.5, 0.8333, 0.1282], ["C", 0.5, 0.3333, 0.1282], ["C", 0.6667, 0.6667, 0.1282], ["C", 0.8333, 0.0, 0.1282], ["C", 0.6667, 0.1667, 0.1282], ["C", 0.8333, 0.5, 0.1282], ["C", 0.0, 0.8333, 0.1282], ["C", 0.0, 0.3333, 0.1282], ["Si", 0.1667, 0.6667, 0.1709], ["Si", 0.3333, 0.0, 0.1709], ["Si", 0.1667, 0.1667, 0.1709], ["Si", 0.3333, 0.5, 0.1709], ["Si", 0.5, 0.8333, 0.1709], ["Si", 0.5, 0.3333, 0.1709], ["Si", 0.6667, 0.6667, 0.1709], ["Si", 0.8333, 0.0, 0.1709], ["Si", 0.6667, 0.1667, 0.1709], ["Si", 0.8333, 0.5, 0.1709], ["Si", 0.0, 0.8333, 0.1709], ["Si", 0.0, 0.3333, 0.1709], ["C", 1.0, 0.5, 0.1851], ["C", 0.1667, 0.8333, 0.1851], ["C", 0.0, 0.0, 0.1851], ["C", 0.1667, 0.3333, 0.1851], ["C", 0.3333, 0.6667, 0.1851], ["C", 0.3333, 0.1667, 0.1851], ["C", 0.5, 0.5, 0.1851], ["C", 0.6667, 0.8333, 0.1851], ["C", 0.5, 1.0, 0.1851], ["C", 0.6667, 0.3333, 0.1851], ["C", 0.8333, 0.6667, 0.1851], ["C", 0.8333, 0.1667, 0.1851], ["Si", 1.0, 0.5, 0.2279], ["Si", 0.1667, 0.8333, 0.2279], ["Si", 0.0, 0.0, 0.2279], ["Si", 0.1667, 0.3333, 0.2279], ["Si", 0.3333, 0.6667, 0.2279], ["Si", 0.3333, 0.1667, 0.2279], ["Si", 0.5, 0.5, 0.2279], ["Si", 0.6667, 0.8333, 0.2279], ["Si", 0.5, 1.0, 0.2279], ["Si", 0.6667, 0.3333, 0.2279], ["Si", 0.8333, 0.6667, 0.2279], ["Si", 0.8333, 0.1667, 0.2279], ["C", 0.1667, 0.6667, 0.2422], ["C", 0.3333, 0.0, 0.2422], ["C", 0.1667, 0.1667, 0.2422], ["C", 0.3333, 0.5, 0.2422], ["C", 0.5, 0.8333, 0.2422], ["C", 0.5, 0.3333, 0.2422], ["C", 0.6667, 0.6667, 0.2422], ["C", 0.8333, 0.0, 0.2422], ["C", 0.6667, 0.1667, 0.2422], ["C", 0.8333, 0.5, 0.2422], ["C", 0.0, 0.8333, 0.2422], ["C", 0.0, 0.3333, 0.2422], ["H", 0.1667, 0.6667, 0.2664], ["H", 0.3333, 0.0, 0.2664], ["H", 0.1667, 0.1667, 0.2664], ["H", 0.3333, 0.5, 0.2664], ["H", 0.5, 0.8333, 0.2664], ["H", 0.5, 0.3333, 0.2664], ["H", 0.6667, 0.6667, 0.2664], ["H", 0.8333, 0.0, 0.2664], ["H", 0.6667, 0.1667, 0.2664], ["H", 0.8333, 0.5, 0.2664], ["H", 0.0, 0.8333, 0.2664], ["H", 0.0, 0.3333, 0.2664], ["Y", 0.0289, 0.0366, 0.8633], ["O", 0.1249, 0.1559, 0.744], ["O", 0.4887, 0.8515, 0.7093], ["Mg", 0.9508, 0.2588, 0.8025], ["O", 0.6466, 0.5346, 0.779], ["Mg", 0.8008, 0.506, 0.7963], ["Y", 0.2343, 0.3939, 0.7473], ["O", 0.3075, 0.587, 0.9062], ["Mg", 0.4884, 0.1634, 0.9443], ["O", 0.4167, 0.6298, 0.7584], ["Y", 0.2906, 0.2738, 0.9279], ["O", 0.6665, 0.3393, 0.9605], ["Mg", 0.1418, 0.4871, 0.9355], ["O", 0.778, 0.0269, 0.8944], ["Mg", 0.4959, 0.1648, 0.6873], ["O", 0.0026, 0.5006, 0.9632], ["Mg", 0.3257, 0.8408, 0.6849], ["O", 0.4828, 0.4647, 0.9072], ["Mg", 0.5256, 0.8761, 0.8086], ["Y", 0.6397, 0.1377, 0.7583], ["Mg", 0.1793, 0.0001, 0.6746], ["O", 0.6153, 0.7628, 0.8071], ["O", 0.6655, 0.2665, 0.8798], ["O", 0.6637, 0.3371, 0.6584], ["O", 0.158, 0.8225, 0.6571], ["O", 0.512, 0.502, 0.6576], ["O", 0.1679, 0.6687, 0.7129], ["Mg", 0.3656, 0.7764, 0.7444], ["O", 0.6631, 0.833, 0.6581], ["O", 0.7826, 0.5584, 0.8985], ["O", 0.8021, 0.092, 0.7778], ["Y", 0.9915, 0.502, 0.7445], ["O", 0.3242, 0.6656, 0.6581], ["Mg", 0.3395, 0.4643, 0.8757], ["Mg", 0.9077, 0.0374, 0.7466], ["Mg", 0.8685, 0.4516, 0.8752], ["O", 0.7087, 0.4652, 0.8356], ["O", 0.4941, 0.9985, 0.9615], ["O", 0.2989, 0.0001, 0.7066], ["Mg", 0.6785, 0.6456, 0.8309], ["O", 0.6795, 0.6571, 0.7129], ["Mg", 0.6619, 0.0079, 0.6868], ["O", 0.47, 0.3072, 0.7161], ["O", 0.9, 0.3447, 0.8359], ["O", 0.3198, 0.7522, 0.8239], ["Mg", 0.2893, 0.1125, 0.7397], ["Mg", 0.4609, 0.6238, 0.937], ["O", 0.0053, 0.999, 0.6589], ["Mg", 0.2494, 0.6827, 0.8719], ["Mg", 0.6458, 0.7029, 0.762], ["Mg", 0.8235, 0.3288, 0.6861], ["Y", 0.3449, 0.9857, 0.8132], ["O", 0.3274, 0.6634, 0.9629], ["Mg", 0.3323, 0.8271, 0.9407], ["Mg", 0.2534, 0.9789, 0.8885], ["O", 0.0427, 0.8961, 0.9009], ["O", 0.4782, 0.4928, 0.8424], ["Mg", 0.3538, 0.3399, 0.6808], ["Mg", 0.9291, 0.7239, 0.8739], ["O", 0.8375, 0.5092, 0.7082], ["Mg", 0.0875, 0.5751, 0.8215], ["Mg", 0.8447, 0.3513, 0.9398], ["O", 0.3362, 0.1709, 0.9656], ["Mg", 0.9831, 0.174, 0.6842], ["Mg", 0.6866, 0.5157, 0.6807], ["Mg", 0.6717, 0.5232, 0.937], ["O", 0.8624, 0.8594, 0.7689], ["O", 0.6607, 0.17, 0.7097], ["Y", 0.8282, 0.005, 0.9388], ["O", 0.1579, 0.318, 0.6578], ["O", 0.0053, 0.9952, 0.9619], ["O", 0.4524, 0.9326, 0.7734], ["O", 0.4933, 0.0029, 0.6582], ["Y", 0.3578, 0.5579, 0.8093], ["O", 0.2043, 0.9967, 0.7785], ["Mg", 0.6782, 0.2526, 0.8336], ["O", 0.3904, 0.1562, 0.9077], ["O", 0.0057, 0.1194, 0.8192], ["Y", 0.4976, 0.6683, 0.693], ["O", 0.1698, 0.3411, 0.9613], ["O", 0.8456, 0.6811, 0.6582], ["O", 0.2176, 0.0268, 0.8472], ["O", 0.1734, 0.8315, 0.9625], ["O", 0.647, 0.8166, 0.9603], ["O", 0.3206, 0.3435, 0.7892], ["O", 0.0074, 0.3455, 0.7116], ["O", 0.355, 0.8709, 0.8966], ["Mg", 0.038, 0.3379, 0.8697], ["Y", 0.5874, 0.0398, 0.8838], ["Mg", 0.5942, 0.4147, 0.8769], ["Mg", 0.8214, 0.838, 0.6834], ["O", 0.8278, 0.1796, 0.9623], ["O", 0.3369, 0.1746, 0.6567], ["O", 0.5244, 0.2048, 0.8002], ["O", 0.3114, 0.4676, 0.7032], ["O", 0.8631, 0.8184, 0.8426], ["Mg", 0.659, 0.4497, 0.7391], ["Mg", 0.1647, 0.1467, 0.793], ["Mg", 0.0169, 0.8239, 0.7776], ["O", 0.1066, 0.4409, 0.7816], ["O", 0.2045, 0.4914, 0.8476], ["O", 0.1543, 0.2527, 0.8872], ["O", 0.0476, 0.6413, 0.8611], ["O", 0.0028, 0.6426, 0.7866], ["O", 0.8279, 0.1705, 0.6581], ["Mg", 0.0035, 0.6508, 0.6819], ["O", 0.5018, 0.4988, 0.9635], ["O", 0.9719, 0.3935, 0.9055], ["Mg", 0.0096, 0.8262, 0.9427], ["O", 0.8358, 0.0012, 0.7062], ["Mg", 0.8238, 0.9317, 0.807], ["Mg", 0.1604, 0.4921, 0.6826], ["Mg", 0.5043, 0.3747, 0.8064], ["O", 0.7751, 0.3719, 0.7639], ["O", 0.8329, 0.6723, 0.9622], ["O", 0.9989, 0.4939, 0.6575], ["O", 0.5734, 0.0316, 0.8368]]}, "definitions": "The barrier for holes is the channel's valence edge less the insulator's, and that for electrons is the insulator's conduction edge less the channel's. By our own rule, the glass's valence edge passes over one filled level for every 20 anions, which in oxides usually puts it 0.2 to 0.7 eV under the highest, and with nitrogen can put it further. Its conduction edge passes over up to as many empty levels that are spread over fewer than ten atoms.", "run_times": ["r²SCAN and HSE06 on the channel's crystal (8 atoms): 8 s on 16 vCPUs (Intel Xeon).", "melt, quench and vibrations of the glass with PET-MAD, 6 runs (126 atoms): 1,035 to 3,420 s each on 4 vCPUs (AMD EPYC, Intel Xeon).", "r²SCAN relaxation of the glass in the DFT code, 6 runs (126 atoms): 81 to 481 s each on 16 vCPUs (AMD EPYC, Intel Xeon).", "levels of the glass in the DFT code, once with HSE06 and twice with dielectric-dependent PBE0, 6 runs (126 atoms): 301 to 694 s each on 16 vCPUs (AMD EPYC, Intel Xeon).", "melt and quench of the insulator on the channel with PET-MAD, 10 runs (285 atoms): 640 to 1,549 s each on 16 vCPUs (AMD EPYC, Intel Xeon).", "r²SCAN relaxation of the stack in the DFT code, 10 runs (381 atoms): 188 to 906 s each on 16 vCPUs (Intel Xeon)."]}